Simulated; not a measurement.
{"title": "SnCl₂(g) → SnCl₂*, at the two atoms of one dimer (bare Ge and bare Ge) on otherwise Cl-covered Si(001)-2×1", "sort": "addition to dangling bonds", "process": "epitaxy on Si from the vapour, or its doping, pretreatment or contamination", "equation": "SnCl₂(g) → SnCl₂*", "surface": "Cl-covered Si(001)-2×1: rows of dimers, eight to a cell. Each dangling bond bears Cl, except at the reacting site. The site is the two atoms of one dimer (Ge and Ge), which are bare. What it costs to uncover a site isn't counted. In the equation, * marks a group on the surface.", "molecules": ["tin dichloride"], "series": [{"series": "addition to dangling bonds, as the reaction changes (crystal: Si; face: (001)-2×1; cover of the other sites: Cl; at the two atoms of one dimer (bare Ge and bare Ge))", "what_changes": "the reaction", "here": "SnCl₂(g) → SnCl₂*"}, {"series": "addition to dangling bonds, as the cover of the other sites changes (reaction: SnCl₂(g) → SnCl₂*; crystal: Si; face: (001)-2×1; at the two atoms of one dimer (bare Ge and bare Ge))", "what_changes": "the cover of the other sites", "here": "Cl"}, {"series": "addition to dangling bonds, as the site's atoms change (reaction: SnCl₂(g) → SnCl₂*; crystal: Si; face: (001)-2×1; cover of the other sites: Cl; site: the two atoms of one dimer)", "what_changes": "the site's atoms", "here": "at the two atoms of one dimer (bare Ge and bare Ge)"}], "method": {"slab": "The slab has 7 atomic layers, and was built at the bulk's r²SCAN+rVV10 lattice constants. Its lowest two layers are held, as is the underside's ending of H. The top's reconstruction and cover were chosen, and weren't tested against others. For this record DFT relaxed all but the 64 held atoms of the slab's 158 (Ge₂Si₁₁₀H₃₂Cl₁₄), in a periodic cell of 15.37 by 15.37 Å at 90° (2.36 nm²) that is 27.5 Å high. Any DFT that went into making the slab beforehand, as for its lattice constants, was done in our DFT code, another plane-wave PAW code.", "dft": "Plane-wave PAW DFT in VASP 6.6.1, with a cutoff of 500 eV, the single k-point (0.25, 0.25), Gaussian smearing of 0.02 eV and a dipole correction. Each gas is one molecule in a box, at the same cutoff. The PAW datasets are VASP's Cl_h, Ge_d, H_GW, Si and Sn_d, whose projectors are applied in real space on slabs. Structures were converged on r²SCAN+rVV10's own forces, to 0.03 eV/Å unless a doubt says otherwise, by our optimiser, in which a learned potential only chooses the next point. Each energy is then a single point from a fresh start, with its total moment held at a whole number. Where a closed shell on a slab had orbitals that polarise easily, or a narrow gap, a start with opposed moments was tried too, and a triplet if that won, if the gap was narrow or, in r²SCAN+rVV10, if one atom had filled and empty levels close together. A molecule with a small gap was tried at other total moments. Other methods began from r²SCAN+rVV10's moments, and on a slab kept an open shell's total. The lowest state is given, and that search can miss a lower one. The values in HSE06-D3(BJ), rev-vdW-DF2 and RPBE are such single points on r²SCAN+rVV10's structures, and not those methods' own minima or saddles. RPBE has no dispersion term, so can put a state that dispersion binds, as it does a large adsorbed molecule, far too high. Short launches in RPBE start each run, seed its spins, and print the charges of r²SCAN+rVV10's orbitals, which they then hold still. Their energies and forces, of which VASP can warn, aren't used.", "search": "Paths were searched with the potential PET-MAD (PET-MAD-S 1.6, learned from r²SCAN without spin), with D3(BJ) added. From 1 choice of reacting atoms it relaxed 101 poses with the bonds half made, tried to climb from 8 of them to saddles, and drove the bonds from 10 other starts, and found 12 paths, repeats included. One of the lowest paths was then tried in DFT. A lower path, or another reaction altogether, may exist. Any barrier between the gas and the path's start wasn't searched for in DFT.", "clusters": "A value “on a cluster” is the slab's in HSE06-D3(BJ), plus the named method's less HSE06-D3(BJ)'s on H12Cl2Ge2Si7Sn, which is cut from each structure around the reacting atoms, with H on its 12 cut bonds. A gas is its own cluster. Those runs are PySCF's, all-electron and scalar-relativistic (X2C), with density fitting and no counterpoise correction. The functionals are in x2c-TZVPPall with added diffuse functions, and the VV10 and rVV10 terms are evaluated on densities that were converged without them. Whatever the cluster leaves out, such as most of a molecule's binding by dispersion, stays the hybrid's. As a test of the cut, the change from r²SCAN+rVV10 to HSE06-D3(BJ) in the reaction energy differs by 0.06 eV between cluster and slab, or 5% of that value. In six other cases, ωB97M-V's values on a cluster lay a mean 0.07 eV (6%) from its values on the whole slab in our DFT code, mostly binding more, and 0.19 eV (25%) for one adsorption.", "zero_point_terms": "They are harmonic, from the vibrations of 9 atoms at and around the reacting bonds, with all the others held. Each is for r²SCAN+rVV10's own states, and needn't suit a method whose value is between others. DFT's are from central differences of 0.03 Å, which soften the turning of an X–H, so that a free H₂'s or HF's reads up to about 200i cm⁻¹. "}, "known_errors": ["This sort of step missed our check against measurements. Against the measured activation energy of acetylene's sticking on Si(001), with zero-point terms added and the lowest of our mechanisms, r²SCAN+rVV10 was 0.50 eV too low (311% of its size). On the same structures the error was 0.48 eV (302%) in HSE06-D3(BJ), 0.41 eV (255%) in rev-vdW-DF2, 0.01 eV (6%) in RPBE. An apparent activation energy of sticking is only a rough measure of the saddle's energy from the gas. These checks, and any counts of repeated searches, are from calculations in our DFT code, another code. On our DFT code's structures for 81 cases, VASP's barriers and energies differed from that code's by a mean 0.016 eV in r²SCAN+rVV10 (1.4% of their mean size), by 0.009 eV or less in HSE06-D3(BJ) and RPBE (under 1%), and by 0.031 eV in rev-vdW-DF2 (3%). In the 38 quickest of 64 cases that were repeated whole, r²SCAN+rVV10's values differed by a median 0.013 eV (1%). But three of those searches ended with another path or site, and had values up to fourfold, or 1.5 eV, apart.", "In 94 random steps of this kind, a second search with two to four times the tries found a path more than 0.1 eV lower, or one with no barrier, in 6, where barriers averaged 1.0 eV. Six slower ones hadn't ended, and neither search can find a mechanism that wasn't among its routes.", "In our DFT code, a finer k-mesh moved barriers and reaction energies by under 0.01 eV on average (under 1%), and by 0.17 eV at most.", "Energies are electronic ones, extrapolated to no smearing, with no zero-point, thermal or entropy terms and no spin–orbit coupling. They hold for this slab and coverage, and the slab's size wasn't varied for this case."], "reacting_bonds": {"site_and_mechanism": "the Sn atom bridges the two sites", "bonds_to_form": ["Sn159–Ge11", "Sn159–Ge12"]}, "outcome": "No barrier was found along this path. DFT followed it downhill to the reacted state. It starts 0.23 eV below the reactants apart, with the gas's nearest atom 4.2 Å from one of the surface's. The gas can also stay whole, as the adsorbed complex, and the barrier from that is unknown.", "values": [{"quantity": "barrier from the path's start to its end", "definition": "No saddle was found, in r²SCAN+rVV10. The other methods didn't test that.", "eV": {"r²SCAN+rVV10": 0.0}}, {"quantity": "adsorption energy, with a bond of the step's already formed", "definition": "The energy of the adsorbed complex less that of the reactants apart. In that state Ge12–Sn159 formed already, so the step has begun. Only places near the reacting sites were searched.", "eV": {"r²SCAN+rVV10": -0.92, "HSE06-D3(BJ)": -1.08, "rev-vdW-DF2": -0.77, "RPBE": -0.01, "ωB97M-V on a cluster": -0.88}, "agreement": "The slab's 3 methods with dispersion agree on the sign, and span 0.31 eV, or 34% of r²SCAN+rVV10's value.", "zero_point_term_to_add_eV": {"r²SCAN+rVV10": 0.03}}, {"quantity": "reaction energy", "definition": "The energy of the path's end less that of the reactants apart. It's negative where the step releases energy. The product is the minimum in which this path ends, and may not be the lowest.", "eV": {"r²SCAN+rVV10": -1.12, "HSE06-D3(BJ)": -1.18, "rev-vdW-DF2": -0.75, "RPBE": 0.07, "ωB97M-V on a cluster": -0.91}, "agreement": "The slab's 3 methods with dispersion agree on the sign, and span 0.43 eV, or 38% of r²SCAN+rVV10's value. RPBE, without dispersion, has the opposite sign to r²SCAN+rVV10.", "zero_point_term_to_add_eV": {"r²SCAN+rVV10": 0.04}}], "notes": ["HSE06-D3(BJ)'s exact exchange is on VASP's coarser grid (PRECFOCK = Fast). "], "states": {"about": "All of these are r²SCAN+rVV10's, unless a key names another method. An atom's number is its place in the cell, and a bonded neighbour is any atom within about 1.3 times the sum of the covalent radii, which at a saddle can be a mere contact. Energies count from the surface before the step, with any arriving gas far away. A slab's gap and edges are those of the whole thin slab at its k-points, surface states and underside included, so they aren't the material's own. Those points omit Γ, so they can overstate even the slab's gap, and serve only to compare states. Where a molecule has no bound empty level, its LUMO is a state of its box. The dipole is the whole cell's, and is positive where its positive end is on top. Bader's charges are left out where their basins were doubtful, and on a slab with covalent bonds between like atoms, where their signs can mislead. Hirshfeld's are on another scale, and are usually several times smaller. ", "in_order": [{"state": "the surface before the step", "is": "a minimum", "bonded_neighbours_Å": {"Ge11": "Si27 2.48, Si23 2.48, Ge12 2.49", "Ge12": "Si28 2.39, Si24 2.39, Ge11 2.49"}, "hirshfeld_charges_e": {"Ge11": -0.02, "Ge12": 0.13}, "gap_eV": {"r²SCAN+rVV10": 1.22, "HSE06-D3(BJ)": 1.65}, "band_edges_from_the_vacuum_eV": {"r²SCAN+rVV10": {"highest_filled": -6.19, "lowest_empty": -4.97}, "HSE06-D3(BJ)": {"highest_filled": -6.46, "lowest_empty": -4.81}}, "dipole_e_Å": -1.08}, {"state": "the arriving gas", "is": "a molecule of SnCl₂", "bonded_neighbours_Å": {"Sn159": "Cl161 2.37, Cl160 2.37"}, "hirshfeld_charges_e": {"Sn159": 0.47}, "homo_lumo_gap_eV": {"r²SCAN+rVV10": 3.51, "HSE06-D3(BJ)": 4.14}}, {"state": "the adsorbed complex", "is": "a minimum off the path, the lowest that was found with the gas whole, which may lie at another site", "energy_eV": -0.92, "lengths_Å": {"Sn159–Ge12": 2.73, "Sn159–Cl152": 3.33}, "bonded_neighbours_Å": {"Ge12": "Si28 2.40, Si24 2.40, Ge11 2.58, Sn159 2.73", "Cl152": "Si8 2.10", "Sn159": "Cl161 2.33, Cl160 2.33, Ge12 2.73"}, "hirshfeld_charges_e": {"Ge12": 0.02, "Cl152": -0.07, "Sn159": 0.46}, "gap_eV": {"r²SCAN+rVV10": 1.32, "HSE06-D3(BJ)": 1.73}, "dipole_e_Å": -1.13}, {"state": "the path's start", "is": "no minimum, but the point from which DFT's free relaxation began, as the potential's search placed it", "energy_eV": -0.23, "lengths_Å": {"Sn159–Ge11": 4.24, "Sn159–Ge12": 4.6}}, {"state": "the path's end", "is": "a minimum", "energy_eV": -1.12, "lengths_Å": {"Sn159–Ge11": 2.68, "Sn159–Ge12": 2.67}, "bonded_neighbours_Å": {"Ge11": "Si27 2.40, Si23 2.40, Ge12 2.58, Sn159 2.68", "Ge12": "Si24 2.39, Si28 2.39, Ge11 2.58, Sn159 2.67", "Sn159": "Cl160 2.33, Cl161 2.33, Ge12 2.67, Ge11 2.68"}, "hirshfeld_charges_e": {"Ge11": -0.03, "Ge12": -0.03, "Sn159": 0.37}, "gap_eV": {"r²SCAN+rVV10": 1.78, "HSE06-D3(BJ)": 2.22}, "dipole_e_Å": -1.31}]}, "structures": {"about": "Positions in Å of the reacting groups and the atoms that hold them, with the vacuum along +z. The slab is periodic in its plane, so two bonded atoms may be printed a cell apart. The minima and saddles are r²SCAN+rVV10's.", "the path's start": "Ge11 8.11 7.68 15.43; Ge12 10.48 7.69 14.67; Si23 7.78 5.83 13.81; Si24 11.45 5.72 13.74; Si27 7.78 9.54 13.81; Si28 11.45 9.66 13.75; Sn159 9.95 7.64 19.24; Cl160 9.55 5.57 20.33; Cl161 9.05 9.04 20.93", "the path's end": "Ge11 8.32 7.69 15.03; Ge12 10.90 7.69 15.01; Si23 7.77 5.73 13.77; Si24 11.45 5.72 13.76; Si27 7.77 9.65 13.77; Si28 11.45 9.65 13.76; Sn159 9.63 7.69 17.37; Cl160 9.61 5.91 18.87; Cl161 9.63 9.49 18.86"}, "run_times": ["relaxations with the learned potential PET-MAD and D3(BJ) (158 atoms): 41 s on 8 vCPUs (AMD EPYC).", "search for the step's paths with the learned potential PET-MAD and D3(BJ) (161 atoms): 2,049 s on 16 vCPUs (Intel Xeon).", "single points of a molecule or a capped cluster in HSE06-D3(BJ), ωB97M-V, r²SCAN+rVV10, in a triple-zeta basis, in PySCF, 3 runs (21 to 24 atoms): 201 to 389 s each on 16 vCPUs (AMD EPYC, Intel Xeon).", "single points of a molecule or a capped cluster in HSE06-D3(BJ), ωB97M-V, r²SCAN+rVV10, in a triple-zeta basis, in PySCF (3 atoms): 37 s on 8 vCPUs (Intel Xeon)."]}